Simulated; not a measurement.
{"material": "amorphous B₂O₃ on monolayer MoSe₂", "family": "amorphous insulators on monolayer channels", "design": {"channel": "MoSe2", "host": "B", "guest": null, "share": 0.2, "nitrogen": 0}, "what": "one periodic stack of amorphous B₂O₃ and monolayer MoSe₂, with two interfaces", "formula": "Mo12B62H8O97Se24", "method": "A stack is periodic, with one perfect trigonal prismatic sheet of 12 formula units between the two faces of a film of the insulator. The film was melted and quenched alone by the learned potential PET-MAD, with every mass set to 25 u, and four hydrogens on each face, which extra anions balance (two H₂O in an oxide). Restraints kept it within 21 Å, the anions apart, and each hydrogen on an anion near its face. That potential, with D3's dispersion, laid the sheet on the film and set the stack's height. Then r²SCAN+rVV10 relaxed its atoms for up to about eight steps at Γ, and r²SCAN at one other k-point lined up the sheet and the film's middle by the potentials at their atoms. The insulator's edges are medians over 6 cells of the glass alone, which PET-MAD quenched and r²SCAN relaxed. They are from PBE0 with 1/ε∞ of exact exchange, in one snapshot of PET-MAD's zero-point and 300 K vibrations. The sheet is cut from the 2H crystal, as r²SCAN+rVV10 relaxes that. Its edges are the free sheet's in HSE06, each moved as spin–orbit coupling moves r²SCAN's. The code is our DFT code, but for the crystal, the spin–orbit shifts and the glass's ε∞, which are VASP's.", "check_against_measurements": {"summary": "This method failed its check, against 20 barriers for holes by photoemission on MoS₂ and WS₂ of one or more layers. A change of insulator was 1.31 eV off (root mean square), where 0.5 was allowed and predicting no change gives 1.28. The values were 1.0 eV off, and the worst, one each of TiO₂ and ZnO, 2.5 eV. Three changes of channel on silica were 0.95 eV off, against 0.57. Six conduction edges by internal photoemission were from 0.4 eV too low to 1.4 eV too high. These figures are from before hydrogen was tethered to the anions in the melt. The channel's gap, which the barrier for electrons subtracts, is unchecked, as are the density, the permittivity and the bonds.", "properties": {}}, "caveats": ["The barriers rest on the dipoles of the film's faces, which the potential and the assumed amount of hydrogen set, and the standard errors leave that out. The potential feels no long-range field, and nothing keeps a film unpolarised. So a stack's barriers are for the film's middle, between faces whose own can differ by 2 eV. An insulator that is grown on a sheet may meet it quite differently, and its screening of the sheet's gap isn't included.", "A stack has a gap if r²SCAN gives it over 0.3 eV at its one k-point. The others are averaged in, and the mean is unsound if they are the majority.", "By our own rule, a cell is partly crystallised if its cations' strongest Bragg peak is over half a perfect crystal's. Glassy ones have 0.15 to 0.4 of it, and some lie between.", "The hybrid's gaps of these glasses can miss those of real films by about 2 eV either way. Silica's is 9.9 eV against a measured 8.9 (Afanas'ev and Stesmans, 2000).", "The quick quench leaves defects in some films, such as molecules of water, or silicon with under four anions."], "this_stack": {"electron_barrier_ev": 3.224, "hole_barrier_ev": 5.361, "r2scan_gap_at_one_k_point_ev": 2.004}, "mean_of_all_stacks": {"electron_barrier_ev": 3.11, "hole_barrier_ev": 5.475, "percent_with_a_gap": 100.0}, "partly_crystallised": false, "strongest_bragg_peak_of_the_cations": 0.119, "closest_pair_across_without_hydrogen": {"atoms": "Se–O", "angstrom": 3.17}, "hydrogens_on_no_anion": 0, "oxygens_with_two_or_more_hydrogens": 1, "quench_ps": 15.3, "structure_from_learned_potential": {"lattice_angstrom": [[11.46, 0.0, 0.0], [-5.73, 9.924, 0.0], [0.0, 0.0, 28.213]], "sites_fractional": [["Mo", 0.169, 0.6667, 0.0631], ["Se", 0.8349, 0.3336, 0.005], ["Se", 0.8351, 0.3326, 0.1224], ["Mo", 0.3351, 0.999, 0.0625], ["Se", 0.0012, 0.6656, 0.0046], ["Se", 0.0028, 0.6679, 0.1218], ["Mo", 0.1682, 0.1667, 0.0626], ["Se", 0.8346, 0.833, 0.0042], ["Se", 0.8355, 0.8344, 0.1217], ["Mo", 0.336, 0.4998, 0.0634], ["Se", 0.0012, 0.1669, 0.0044], ["Se", 0.0018, 0.166, 0.1218], ["Mo", 0.5014, 0.8327, 0.0626], ["Se", 0.1692, 0.4998, 0.0051], ["Se", 0.1691, 0.4998, 0.122], ["Mo", 0.501, 0.332, 0.0635], ["Se", 0.168, 0.9998, 0.004], ["Se", 0.1694, 0.0009, 0.1202], ["Mo", 0.6684, 0.6673, 0.0635], ["Se", 0.336, 0.3332, 0.0043], ["Se", 0.3341, 0.3321, 0.1218], ["Mo", 0.8352, 1.0, 0.0629], ["Se", 0.5022, 0.666, 0.0043], ["Se", 0.5013, 0.6671, 0.1219], ["Mo", 0.6682, 0.1664, 0.0633], ["Se", 0.3345, 0.8323, 0.0038], ["Se", 0.3355, 0.8331, 0.1213], ["Mo", 0.8352, 0.4997, 0.0639], ["Se", 0.5023, 0.1663, 0.0047], ["Se", 0.5002, 0.1647, 0.122], ["Mo", 0.0014, 0.8334, 0.0628], ["Se", 0.6681, 0.4994, 0.0058], ["Se", 0.6676, 0.5, 0.1222], ["Mo", 0.0016, 0.3327, 0.0634], ["Se", 0.6687, 0.0008, 0.0042], ["Se", 0.6677, 0.9989, 0.1209], ["O", 0.4033, 0.8946, 0.6597], ["B", 0.4496, 0.263, 0.3545], ["B", 0.7631, 0.89, 0.7851], ["O", 0.8261, 0.0037, 0.5342], ["O", 0.6552, 0.7, 0.5491], ["B", 0.7135, 0.0143, 0.7234], ["B", 0.2557, 0.6746, 0.5575], ["O", 0.3487, 0.1375, 0.8979], ["B", 0.6603, 0.7475, 0.341], ["B", 0.3808, 0.4157, 0.3898], ["O", 0.6206, 0.0758, 0.4186], ["B", 0.123, 0.8828, 0.2314], ["O", 0.1944, 0.049, 0.8349], ["O", 0.5046, 0.794, 0.2478], ["O", 0.2058, 0.3196, 0.5971], ["B", 0.6966, 0.41, 0.8845], ["O", 0.124, 0.2016, 0.4322], ["O", 0.5561, 0.6882, 0.3098], ["O", 0.7482, 0.9272, 0.6122], ["O", 0.0681, 0.7542, 0.2493], ["B", 0.1218, 0.0728, 0.6525], ["B", 0.5667, 0.7254, 0.2627], ["O", 0.8954, 0.1314, 0.3114], ["O", 0.1932, 0.4023, 0.7581], ["O", 0.4764, 0.9813, 0.2306], ["O", 0.5238, 0.1154, 0.8639], ["O", 0.7276, 0.3241, 0.5559], ["O", 0.8429, 0.0928, 0.7065], ["B", 0.9717, 0.5017, 0.7502], ["B", 0.5837, 0.6466, 0.5081], ["O", 0.196, 0.8249, 0.6219], ["B", 0.9058, 0.0332, 0.6849], ["B", 0.2929, 0.288, 0.619], ["O", 0.9692, 0.9129, 0.5188], ["B", 0.0255, 0.8004, 0.3838], ["B", 0.1823, 0.3359, 0.3437], ["B", 0.7001, 0.6201, 0.2437], ["O", 0.745, 0.4807, 0.7922], ["O", 0.0897, 0.5275, 0.7313], ["O", 0.7142, 0.592, 0.7276], ["O", 0.4257, 0.3843, 0.6178], ["O", 0.3535, 0.992, 0.2977], ["O", 0.251, 0.1693, 0.6419], ["O", 0.9554, 0.4696, 0.4153], ["O", 0.0398, 0.6909, 0.3892], ["B", 0.1809, 0.9597, 0.4459], ["B", 0.1416, 0.8644, 0.6566], ["O", 0.8202, 0.3387, 0.4798], ["B", 0.1156, 0.3201, 0.7936], ["B", 0.0121, 0.1296, 0.3115], ["O", 0.2634, 0.7642, 0.5242], ["O", 0.96, 0.4668, 0.544], ["O", 0.6342, 0.0051, 0.5655], ["O", 0.2586, 0.95, 0.2219], ["O", 0.1218, 0.3727, 0.838], ["O", 0.5431, 0.1206, 0.5244], ["O", 0.9436, 0.1575, 0.8639], ["O", 0.3263, 0.7276, 0.5988], ["O", 0.1375, 0.8175, 0.7022], ["B", 0.4483, 0.0553, 0.3319], ["O", 0.1296, 0.6414, 0.4591], ["O", 0.9157, 0.5305, 0.2641], ["O", 0.5042, 0.2693, 0.5702], ["O", 0.0138, 0.0132, 0.3193], ["B", 0.2467, 0.0264, 0.876], ["O", 0.0901, 0.3334, 0.3758], ["O", 0.6286, 0.7252, 0.4692], ["O", 0.9838, 0.2933, 0.4504], ["O", 0.7606, 0.5431, 0.8958], ["B", 0.0689, 0.2806, 0.4204], ["B", 0.5258, 0.3868, 0.5911], ["O", 0.6889, 0.9404, 0.7639], ["B", 0.9165, 0.791, 0.5024], ["B", 0.5083, 0.8932, 0.6811], ["O", 0.3059, 0.3062, 0.4877], ["O", 0.1367, 0.247, 0.3068], ["O", 0.2317, 0.0864, 0.4639], ["B", 0.8536, 0.2216, 0.3202], ["B", 0.9374, 0.6545, 0.2528], ["B", 0.2188, 0.1968, 0.4606], ["O", 0.0318, 0.1115, 0.6671], ["B", 0.4529, 0.6681, 0.7141], ["O", 0.7676, 0.3661, 0.8569], ["O", 0.3405, 0.4415, 0.2307], ["O", 0.5893, 0.8587, 0.4139], ["O", 0.198, 0.902, 0.895], ["B", 0.5926, 0.238, 0.5499], ["O", 0.7778, 0.2019, 0.36], ["B", 0.0611, 0.439, 0.55], ["B", 0.3625, 0.9694, 0.2505], ["B", 0.6719, 0.6366, 0.5878], ["B", 0.1567, 0.9714, 0.796], ["B", 0.3882, 0.4368, 0.4755], ["B", 0.2009, 0.5133, 0.7375], ["B", 0.3095, 0.8137, 0.6272], ["B", 0.2036, 0.7612, 0.4821], ["O", 0.5209, 0.7802, 0.6862], ["O", 0.3166, 0.6131, 0.7182], ["O", 0.5689, 0.3243, 0.9004], ["B", 0.9479, 0.1033, 0.8209], ["B", 0.5586, 0.9281, 0.2388], ["O", 0.0134, 0.3479, 0.9119], ["O", 0.9243, 0.4317, 0.7928], ["B", 0.58, 0.0255, 0.525], ["O", 0.2273, 0.8824, 0.4653], ["O", 0.8378, 0.6849, 0.2419], ["B", 0.6084, 0.396, 0.2894], ["O", 0.6092, 0.0118, 0.6991], ["B", 0.7335, 0.9741, 0.5697], ["O", 0.4867, 0.3248, 0.3107], ["O", 0.7319, 0.7113, 0.6274], ["O", 0.5594, 0.94, 0.4878], ["B", 0.0975, 0.249, 0.5691], ["O", 0.9401, 0.7933, 0.3483], ["B", 0.134, 0.8776, 0.7419], ["B", 0.0405, 0.6041, 0.422], ["O", 0.78, 0.8526, 0.3248], ["O", 0.7295, 0.7593, 0.779], ["O", 0.0498, 0.942, 0.2197], ["O", 0.6202, 0.488, 0.2559], ["O", 0.1473, 0.0055, 0.7493], ["O", 0.4716, 0.5212, 0.5096], ["O", 0.0607, 0.1183, 0.5561], ["O", 0.0875, 0.9166, 0.41], ["O", 0.0333, 0.1845, 0.7861], ["O", 0.0843, 0.9407, 0.6473], ["B", 0.4825, 0.1922, 0.887], ["O", 0.4326, 0.1394, 0.363], ["O", 0.8868, 0.3258, 0.2896], ["O", 0.0255, 0.3051, 0.5527], ["O", 0.8696, 0.9679, 0.814], ["O", 0.4311, 0.3294, 0.3914], ["O", 0.3858, 0.4832, 0.4303], ["O", 0.838, 0.8929, 0.6807], ["B", 0.8143, 0.427, 0.8138], ["B", 0.027, 0.2937, 0.871], ["B", 0.6166, 0.7577, 0.4241], ["O", 0.557, 0.0385, 0.3365], ["O", 0.6422, 0.5062, 0.5855], ["O", 0.641, 0.6951, 0.2322], ["O", 0.6444, 0.7002, 0.3865], ["B", 0.9213, 0.3691, 0.4479], ["O", 0.695, 0.0066, 0.2352], ["O", 0.3166, 0.4216, 0.3497], ["O", 0.8837, 0.6799, 0.4859], ["B", 0.9114, 0.8886, 0.3322], ["O", 0.7075, 0.3685, 0.3011], ["B", 0.6545, 0.6587, 0.7468], ["B", 0.836, 0.4109, 0.2855], ["O", 0.5234, 0.617, 0.7359], ["O", 0.1324, 0.8389, 0.7896], ["B", 0.7707, 0.8408, 0.639], ["B", 0.7857, 0.542, 0.7483], ["B", 0.5881, 0.9581, 0.4411], ["O", 0.1919, 0.5381, 0.552], ["B", 0.6523, 0.1039, 0.372], ["B", 0.9491, 0.0144, 0.5369], ["O", 0.896, 0.5471, 0.7272], ["B", 0.8347, 0.3747, 0.5264], ["H", 0.2697, 0.3759, 0.2506], ["H", 0.4194, 0.4397, 0.2415], ["H", 0.9546, 0.8822, 0.2251], ["H", 0.7247, 0.1001, 0.2294], ["H", 0.7047, 0.568, 0.9135], ["H", 0.6191, 0.1637, 0.857], ["H", 0.0722, 0.4439, 0.9128], ["H", 0.1324, 0.8315, 0.875]]}, "structure_after_r2scan": {"lattice_angstrom": [[11.46, 0.0, 0.0], [-5.73, 9.924, 0.0], [0.0, 0.0, 28.213]], "sites_fractional": [["Mo", 0.1678, 0.7126, 0.0672], ["Se", 0.8345, 0.3792, 0.0088], ["Se", 0.8341, 0.3792, 0.1267], ["Mo", 0.3339, 0.0455, 0.0675], ["Se", 0.0005, 0.7129, 0.0087], ["Se", 0.0015, 0.7126, 0.1262], ["Mo", 0.1677, 0.2131, 0.0681], ["Se", 0.8344, 0.8798, 0.0088], ["Se", 0.8339, 0.8794, 0.1269], ["Mo", 0.3348, 0.546, 0.0677], ["Se", 0.0012, 0.2121, 0.0091], ["Se", 0.0007, 0.2126, 0.127], ["Mo", 0.5005, 0.8791, 0.067], ["Se", 0.1678, 0.5454, 0.0089], ["Se", 0.1679, 0.5463, 0.1266], ["Mo", 0.4999, 0.3785, 0.0677], ["Se", 0.1671, 0.0467, 0.0091], ["Se", 0.168, 0.0462, 0.1267], ["Mo", 0.6676, 0.7135, 0.0677], ["Se", 0.3338, 0.3788, 0.0088], ["Se", 0.3346, 0.3797, 0.1269], ["Mo", 0.8347, 0.0461, 0.0678], ["Se", 0.5009, 0.7124, 0.0085], ["Se", 0.5007, 0.7135, 0.1266], ["Mo", 0.6673, 0.2137, 0.0675], ["Se", 0.3341, 0.8796, 0.0081], ["Se", 0.3342, 0.8784, 0.1256], ["Mo", 0.8345, 0.5457, 0.0677], ["Se", 0.5, 0.2122, 0.0089], ["Se", 0.5001, 0.2121, 0.1268], ["Mo", 0.0006, 0.8796, 0.0678], ["Se", 0.6673, 0.5458, 0.009], ["Se", 0.6672, 0.5458, 0.1262], ["Mo", 0.0008, 0.3788, 0.0678], ["Se", 0.6683, 0.047, 0.0085], ["Se", 0.667, 0.0471, 0.1255], ["O", 0.4183, 0.9086, 0.6553], ["B", 0.4424, 0.2412, 0.356], ["B", 0.7726, 0.9101, 0.7842], ["O", 0.844, 0.0027, 0.5323], ["O", 0.6499, 0.7009, 0.5506], ["B", 0.7254, 0.0318, 0.7212], ["B", 0.2698, 0.6725, 0.5576], ["O", 0.3578, 0.1042, 0.8993], ["B", 0.6595, 0.728, 0.3471], ["B", 0.374, 0.393, 0.393], ["O", 0.6607, 0.0905, 0.406], ["B", 0.0924, 0.8273, 0.2361], ["O", 0.1941, 0.0387, 0.8387], ["O", 0.4855, 0.7571, 0.2623], ["O", 0.2255, 0.3156, 0.5945], ["B", 0.7073, 0.3691, 0.8801], ["O", 0.1222, 0.1747, 0.44], ["O", 0.5591, 0.6511, 0.3167], ["O", 0.7572, 0.9391, 0.6102], ["O", 0.0324, 0.6938, 0.2499], ["B", 0.134, 0.0806, 0.6547], ["B", 0.5475, 0.684, 0.2701], ["O", 0.9244, 0.1144, 0.279], ["O", 0.196, 0.4303, 0.7595], ["O", 0.4492, 0.9307, 0.2338], ["O", 0.4999, 0.0968, 0.8409], ["O", 0.7431, 0.34, 0.5581], ["O", 0.8555, 0.1084, 0.7047], ["B", 0.9742, 0.5133, 0.7412], ["B", 0.5755, 0.6408, 0.5105], ["O", 0.2066, 0.834, 0.6207], ["B", 0.9175, 0.0472, 0.684], ["B", 0.31, 0.2906, 0.6214], ["O", 0.9793, 0.9031, 0.5188], ["B", 0.0166, 0.7794, 0.3894], ["B", 0.1782, 0.2996, 0.3449], ["B", 0.6682, 0.5748, 0.2417], ["O", 0.7526, 0.4864, 0.7885], ["O", 0.0963, 0.5491, 0.7229], ["O", 0.7168, 0.6077, 0.7286], ["O", 0.4421, 0.3898, 0.6223], ["O", 0.341, 0.9683, 0.3002], ["O", 0.2659, 0.1759, 0.647], ["O", 0.9689, 0.448, 0.4181], ["O", 0.0258, 0.666, 0.3938], ["B", 0.192, 0.9442, 0.4463], ["B", 0.1568, 0.8758, 0.6565], ["O", 0.8365, 0.3292, 0.4849], ["B", 0.1161, 0.3455, 0.7941], ["B", 0.0229, 0.1074, 0.303], ["O", 0.2821, 0.76, 0.5225], ["O", 0.9777, 0.461, 0.5486], ["O", 0.6629, 0.0301, 0.5599], ["O", 0.2279, 0.8915, 0.2283], ["O", 0.114, 0.3955, 0.8382], ["O", 0.5626, 0.1411, 0.5225], ["O", 0.9454, 0.1749, 0.863], ["O", 0.3308, 0.7274, 0.5998], ["O", 0.1637, 0.8354, 0.7019], ["B", 0.4461, 0.0361, 0.3304], ["O", 0.1243, 0.6272, 0.4639], ["O", 0.8707, 0.4679, 0.2544], ["O", 0.5179, 0.2812, 0.5708], ["O", 0.0106, 0.9973, 0.326], ["B", 0.2373, 0.0089, 0.881], ["O", 0.0731, 0.2726, 0.3751], ["O", 0.5962, 0.7243, 0.4737], ["O", 0.9665, 0.2508, 0.4488], ["O", 0.7831, 0.493, 0.8994], ["B", 0.0565, 0.2366, 0.4215], ["B", 0.5402, 0.3968, 0.5933], ["O", 0.699, 0.9606, 0.7623], ["B", 0.9083, 0.7846, 0.4995], ["B", 0.5221, 0.9086, 0.6782], ["O", 0.3154, 0.2895, 0.49], ["O", 0.1498, 0.2236, 0.3051], ["O", 0.2463, 0.0702, 0.4651], ["B", 0.8432, 0.1641, 0.2917], ["B", 0.9001, 0.5977, 0.2495], ["B", 0.2274, 0.1779, 0.4639], ["O", 0.0455, 0.1228, 0.6673], ["B", 0.4602, 0.6842, 0.7131], ["O", 0.7634, 0.3354, 0.8424], ["O", 0.3414, 0.4682, 0.2437], ["O", 0.5984, 0.864, 0.4114], ["O", 0.1619, 0.8934, 0.9054], ["B", 0.6088, 0.254, 0.5501], ["O", 0.7919, 0.1412, 0.337], ["B", 0.0813, 0.4354, 0.5501], ["B", 0.3393, 0.9252, 0.2543], ["B", 0.6778, 0.6449, 0.589], ["B", 0.1641, 0.9693, 0.7984], ["B", 0.3959, 0.421, 0.478], ["B", 0.2055, 0.5346, 0.7338], ["B", 0.3192, 0.8213, 0.6256], ["B", 0.2163, 0.7511, 0.4811], ["O", 0.5343, 0.796, 0.6853], ["O", 0.3241, 0.6312, 0.7145], ["O", 0.5814, 0.2815, 0.8967], ["B", 0.9558, 0.1247, 0.8202], ["B", 0.5342, 0.8822, 0.2434], ["O", 0.0002, 0.3612, 0.9118], ["O", 0.921, 0.4241, 0.779], ["B", 0.6096, 0.0537, 0.5198], ["O", 0.2495, 0.8699, 0.4596], ["O", 0.8063, 0.6384, 0.2431], ["B", 0.5763, 0.3484, 0.282], ["O", 0.622, 0.0283, 0.6957], ["B", 0.7521, 0.9865, 0.5666], ["O", 0.4753, 0.3101, 0.3138], ["O", 0.7412, 0.7244, 0.6273], ["O", 0.5954, 0.978, 0.4808], ["B", 0.1181, 0.2443, 0.5664], ["O", 0.9312, 0.7767, 0.3551], ["B", 0.1511, 0.8869, 0.7426], ["B", 0.0389, 0.5841, 0.4256], ["O", 0.7748, 0.8394, 0.3304], ["O", 0.7366, 0.7783, 0.779], ["O", 0.0257, 0.8955, 0.2283], ["O", 0.5887, 0.4386, 0.2478], ["O", 0.1522, 0.0081, 0.7522], ["O", 0.4791, 0.5071, 0.512], ["O", 0.0779, 0.1117, 0.555], ["O", 0.0839, 0.8954, 0.4161], ["O", 0.0425, 0.2089, 0.786], ["O", 0.0942, 0.9483, 0.6484], ["B", 0.4817, 0.1615, 0.8783], ["O", 0.4387, 0.1227, 0.3626], ["O", 0.829, 0.248, 0.2608], ["O", 0.0489, 0.3021, 0.5486], ["O", 0.8803, 0.9891, 0.812], ["O", 0.4149, 0.2987, 0.3938], ["O", 0.3919, 0.4664, 0.4331], ["O", 0.8473, 0.9076, 0.6794], ["B", 0.8136, 0.4163, 0.8035], ["B", 0.0206, 0.3118, 0.8711], ["B", 0.6104, 0.7568, 0.4273], ["O", 0.5548, 0.0184, 0.33], ["O", 0.6554, 0.5171, 0.5879], ["O", 0.6119, 0.6542, 0.2353], ["O", 0.6444, 0.6923, 0.3943], ["B", 0.9255, 0.3442, 0.4499], ["O", 0.6682, 0.9564, 0.2335], ["O", 0.3045, 0.4012, 0.3552], ["O", 0.8541, 0.6733, 0.481], ["B", 0.9056, 0.8732, 0.3376], ["O", 0.6586, 0.2938, 0.2847], ["B", 0.6592, 0.6758, 0.7479], ["B", 0.7849, 0.3382, 0.2662], ["O", 0.5273, 0.6341, 0.7377], ["O", 0.1498, 0.8416, 0.7889], ["B", 0.7799, 0.8545, 0.6379], ["B", 0.7911, 0.5566, 0.7463], ["B", 0.6163, 0.9788, 0.4339], ["O", 0.211, 0.5362, 0.5521], ["B", 0.6691, 0.0837, 0.3575], ["B", 0.9648, 0.0095, 0.5358], ["O", 0.9019, 0.5692, 0.7227], ["B", 0.8519, 0.375, 0.5303], ["H", 0.2547, 0.4036, 0.2565], ["H", 0.3885, 0.4182, 0.2413], ["H", 0.929, 0.8372, 0.2294], ["H", 0.6911, 0.038, 0.2164], ["H", 0.7386, 0.5109, 0.9251], ["H", 0.5916, 0.1424, 0.8296], ["H", 0.0549, 0.4577, 0.9142], ["H", 0.0781, 0.8309, 0.8905]]}, "definitions": "The barrier for holes is the channel's valence edge less the insulator's, and that for electrons is the insulator's conduction edge less the channel's. By our own rule, the glass's valence edge passes over one filled level for every 20 anions, which in oxides usually puts it 0.2 to 0.7 eV under the highest, and with nitrogen can put it further. Its conduction edge passes over up to as many empty levels that are spread over fewer than ten atoms.", "run_times": ["r²SCAN and HSE06 on the channel in our DFT code, 2 runs (3 to 12 atoms): 10 to 58 s each on 16 vCPUs (AMD EPYC).", "melt, quench and vibrations of the glass with PET-MAD, 6 runs (130 atoms): 1,594 to 1,760 s each on 4 vCPUs (Intel Xeon).", "r²SCAN relaxation of the glass in our DFT code, 6 runs (130 atoms): 505 to 1,236 s each on 16 vCPUs (AMD EPYC, Intel Xeon).", "levels of the glass in our DFT code, once with HSE06 and twice with dielectric-dependent PBE0, 6 runs (130 atoms): 222 to 370 s each on 16 vCPUs (AMD EPYC, Intel Xeon).", "melt and quench of the film with PET-MAD, 16 runs (167 atoms): 1,559 to 3,298 s each on 4 vCPUs (AMD EPYC, Intel Xeon).", "relaxation of the sheet on the film with PET-MAD and D3, 16 runs (203 atoms): 794 to 1,612 s each on 4 vCPUs (AMD EPYC).", "r²SCAN+rVV10 relaxation of the stack in our DFT code, 16 runs (203 atoms): 76 to 154 s each on 16 vCPUs (AMD EPYC, Intel Xeon)."]}